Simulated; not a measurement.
{"formula": "Li2MoO4", "space_group": "R-3", "property": "relaxed structure and ground state", "method": {"name": "r²SCAN", "program": "dft", "in_general": "The crystal is relaxed with density functional theory in a plane-wave PAW code, using r²SCAN, a meta-GGA functional, with spin. DFT starts from a learned potential's guess (PET-MAD or PET-OMat) where that lies near the starting structure, and from the starting structure too where the guess goes far. A few collinear magnetic orders are tried wherever a moment survives, and the relaxation keeps the starting symmetry unless such an order lowers it. All this is at 0 K, for perfectly ordered crystals, without zero-point energy, spin–orbit coupling, a Hubbard U or long-range dispersion forces."}, "values": {"volume_Å3_per_atom": 13.42, "density_g_per_cm3": 3.07, "formation_energy_eV_per_atom": -2.323, "cohesive_energy_eV_per_atom": 5.2, "band_gap_eV": 4.84, "least_direct_gap_eV": 4.88, "magnetic_order": "none"}, "structure": {"cell": {"a": 14.309, "c": 9.535}, "sites": [["Li", "18f", 0.0191, 0.2116, 0.4138], ["Li", "18f", 0.0231, 0.2139, 0.0849], ["Mo", "18f", 0.0194, 0.215, 0.7493], ["O", "18f", 0.0014, 0.3282, 0.7482], ["O", "18f", 0.0876, 0.2138, 0.5952], ["O", "18f", 0.0896, 0.2152, 0.9028], ["O", "18f", 0.0985, 0.2086, 0.2498]], "relaxed_in": "r²SCAN", "starting_structure": "a measured one from the Crystallography Open Database", "before_relaxation": {"space_group": "R-3", "cell": {"a": 14.318, "c": 9.576}, "sites": [["Li", "18f", 0.0194, 0.2117, 0.4139], ["Li", "18f", 0.0242, 0.2136, 0.0851], ["Mo", "18f", 0.0193, 0.2151, 0.7494], ["O", "18f", 0.0019, 0.3283, 0.7487], ["O", "18f", 0.0875, 0.2138, 0.5965], ["O", "18f", 0.0889, 0.2145, 0.9019], ["O", "18f", 0.0996, 0.2098, 0.2502]]}}, "measured": ["Measured at 150 K: a = 14.318 Å and c = 9.576 Å (Yip et al., Dalton Transactions, 2009; COD 7024042). The relaxed volume is 0.6% smaller. In the measured cell, the relaxed fractional coordinates put every atom within 0.02 Å of its measured place."], "notes_on_the_results": {"notes": ["Relaxed Li₂MoO₄: space group R-3, 42 atoms in the primitive cell, 13.42 Å³ per atom, 3.07 g/cm³", "Neighbours: Li1 and Li2 have 4 O at 1.93 to 1.98 Å [LiO₄ tetrahedron, angles 100 to 116°]. Mo has 4 O (1 at 1.76 and 3 at 1.77 Å) [MoO₄ tetrahedron]. O1, O2, O3 and O4 have 1 Mo at 1.76 to 1.77 Å and 2 Li at 1.93 to 1.98 Å. The shortest Li–Li distance is 3.14 Å and Li–Mo 3.20 Å.", "Formation energy: −2.323 eV per atom, from bcc Li (space group Im-3m), bcc Mo (space group Im-3m) and O₂ molecules.", "Magnetism: no moments survive from a start with parallel spins.", "Band gap (r²SCAN): 4.84 eV, indirect, from Γ to a point near k = (1, −0.04, 0.01). The least direct gap is 4.88 eV, at a point near k = (0.83, −0.83, 0.02). Here k is in the reciprocal axes of the conventional cell."]}, "run_times": {"this_calculation": ["The learned potential PET-MAD, first guess at the structure, which DFT may not use (42 atoms): 11 s on 4 vCPUs (AMD EPYC).", "r²SCAN single point, 2 runs (42 atoms): 11 s (3×3×3 k-mesh, spin-polarised) and 14 s (80 k-points) on 16 vCPUs.", "r²SCAN relaxation (42 atoms, 3×3×3 k-mesh, 4 steps): 9 s on 16 vCPUs (Intel Xeon).", "r²SCAN single point with band energies, 3 runs (42 atoms, 3×3×3 k-mesh): from 10 s (bands at 19 k-points) to 19 s (bands at 48 k-points) on 16 vCPUs, summing to 42 s.", "Together these used 21 vCPU-minutes."]}}